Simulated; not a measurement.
{"formula": "La4Ga2O", "space_group": "I4/mmm", "property": "orbital make-up of the electronic states", "method": {"name": "r²SCAN, with Löwdin's projections of the states", "program": "our DFT code", "known_error": "In our tests on 61 crystals, our DFT code and VASP agreed within 0.05 eV on a centre and 1 point on a share nine times in ten, but another choice of orbitals often changes a share by 10 to 60% of itself, and typically moves a centre by 0.1 eV, or by 0.3 for an early metal's d and 0.7 for a metal's p."}, "notes": ["Our DFT code projects the states on free atoms' orbitals, made orthogonal by Löwdin's method, and our own script averages over energy, so counts and shares are approximate.", "A shell's centre is the mean energy of the middle 80% of its filled states, over all its element's atoms, and its marks are the means around their 10% and 90% points. Its count includes its share of the bonds, so a formally empty shell has one too.", "What a shell has below the lowest energy that is counted, as in the 2s bands of N, O and F, is left out, so its count can be short.", "Energies are from the Fermi level, and states are counted down to −12 eV, or −17 for Ga 4s. A shell may have gaps between its marks, so its centre is a mean and needn't be a level. Weight in a distant band can pull a mark far out, and the centre too.", "Densities of states are of both spins, and are converged to about 5%, except beside narrow peaks and in dips. Those at the Fermi level are averaged over about 0.1 eV, so beside a steep edge they take in its tail.", "The rest of the states lies in shells that aren't named, such as most elements' outer s, or in no orbital, as between the atoms. Most metals' empty p shells aren't projected on, so their neighbours' counts and shares take in part of that weight.", "The d shell of La is wide enough to take in part of the neighbours' states, so its weight in the filled states and at the Fermi level can be too high.", "The f shell of La is empty in the free atom, so its count is mixed in from other states, and its weight in the filled states and at the Fermi level depends much on the projection."], "structure": {"cell": {"a": 4.863, "c": 16.47}, "sites": [["La", "4c", 0, 0.5, 0], ["La", "4e", 0, 0, 0.1803], ["Ga", "4e", 0, 0, 0.366], ["O", "2a", 0, 0, 0]], "relaxed_in": "r²SCAN", "starting_structure": "a calculated one from the Alexandria database"}, "values": {"filled_shells": {"La 5d": {"electrons_per_atom": 1.9, "centre_eV": -1.85, "lower_mark_eV": -5.8, "upper_mark_eV": -0.4}, "La 4f": {"electrons_per_atom": 0.1, "centre_eV": -1.88, "lower_mark_eV": -5.5, "upper_mark_eV": -0.2}, "Ga 4s": {"electrons_per_atom": 1.2, "centre_eV": -5.66, "lower_mark_eV": -6.1, "upper_mark_eV": -5.0}, "Ga 4p": {"electrons_per_atom": 2.3, "centre_eV": -1.09, "lower_mark_eV": -2.0, "upper_mark_eV": -0.3}, "O 2p": {"electrons_per_atom": 4.7, "centre_eV": -5.32, "lower_mark_eV": -6.1, "upper_mark_eV": -4.2}}, "states_at_the_fermi_level_per_eV_per_atom": 0.58, "mean_states_per_eV_per_atom_in_ranges_from_the_fermi_level": {"−1.5 to 0 eV": 0.85, "−0.3 to 0 eV": 0.51, "0 to 0.3 eV": 0.88, "0 to 1.5 eV": 1.2}, "shares_at_the_fermi_level_percent": {"La 5d": 64, "Ga 4p": 20, "La 4f": 10, "Ga 4s": 1, "the rest": 5}, "states_at_the_fermi_level_per_eV_per_atom_of_its_element": {"La 5d": 0.66, "La 4f": 0.1, "Ga 4s": 0.02, "Ga 4p": 0.4, "O 2p": 0.015}}, "ground_state": {"method": "r²SCAN", "program": "our DFT code", "energy_above_hull_meV_per_atom": 71, "magnetic_order": "none"}, "notes_on_the_results": {"notes": ["Within 1.5 eV of the Fermi level the density of states, per eV and atom and averaged over about 0.1 eV, is highest (3.93) at the upper end of that range. Within 1.5 eV of the Fermi level it is lowest (0.48) at −0.15 eV."]}, "run_times": {"this_property": ["Our DFT code, r²SCAN single point with density of states (7 atoms, 8×8×8 k-mesh, 14×14×14 k-mesh for the density of states): 22 s on 16 vCPUs (AMD EPYC)."]}}